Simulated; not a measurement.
{"formula": "Nb4InC2O", "space_group": "P-6m2", "property": "plasma frequency and Fermi velocity", "method": {"name": "r²SCAN", "program": "The DFT code and BoltzTraP2 26.3.1", "known_error": "In our tests on 28 metals, its plasma frequencies missed the measured ones by 13% in the median and were mostly too high, most of all in the magnets Fe and FeSn, at 1.7 and 2.6 times the measured."}, "notes": ["BoltzTraP2 interpolated the bands from 192 irreducible k-points. The sums over the Fermi surface are at 300 K, without spin–orbit coupling. The plasma frequency is Drude's, unscreened. All electrons are taken to have one mean free path λ, which isn't calculated. Correlations that make electrons heavier are left out."], "values": {"plasma_frequency_eV": 4.64, "rms_fermi_velocity_1e5_m_per_s": 5.72, "resistivity_times_mean_free_path_1e-16_ohm_m2": 13.6, "lowest_plasma_frequency_eV": 2.09, "highest_plasma_frequency_eV": 5.49, "resistivity_times_mean_free_path_along_best_axis_1e-16_ohm_m2": 9.91, "resistivity_times_mean_free_path_along_worst_axis_1e-16_ohm_m2": 53.5}, "structure": {"cell": {"a": 3.188, "c": 12.47}, "sites": [["Nb", "2g", 0, 0, 0.3781], ["Nb", "2h", "1/3", "2/3", 0.1952], ["In", "1a", 0, 0, 0], ["C", "2i", "2/3", "1/3", 0.2867], ["O", "1d", "1/3", "2/3", 0.5]], "relaxed_in": "r²SCAN", "starting_structure": "a calculated one from the Open Quantum Materials Database"}, "ground_state": {"method": "r²SCAN", "program": "dft", "energy_above_hull_meV_per_atom": 104, "magnetic_order": "none"}, "notes_on_the_results": {"notes": ["The plasma frequency is 5.49 eV in the ab plane and 2.09 along c, with a root mean square of 4.64. On their own k-mesh, these sums have 0.35 states per eV and atom at the Fermi level.", "The resistivity times λ is 9.91 × 10⁻¹⁶ Ω m² in the ab plane and 53.5 along c, with a harmonic mean of 13.6."]}, "run_times": {"this_property": ["r²SCAN single point with band energies, 2 runs (8 atoms, 576 k-points): 33 s (bands at 81 k-points) and 42 s (bands at 192 k-points) on 4 vCPUs (Intel Xeon).", "r²SCAN single point with band energies (8 atoms, 576 k-points, bands at 320 k-points): 8 s on 16 vCPUs (AMD EPYC).", "BoltzTraP2, band interpolation and Boltzmann transport, 2 runs (8 atoms): 7 s (4 bands, 81 irreducible k-points) and 7 s (5 bands, 192 irreducible k-points) on 4 vCPUs (Intel Xeon).", "Together these used 8.1 vCPU-minutes."]}}